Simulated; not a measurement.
{"formula": "Ca3Ag2Au4", "space_group": "C2/m", "property": "Bader charges", "method": {"name": "r²SCAN, with Bader's analysis of the density", "program": "our DFT code", "known_error": "In our tests on over 100 crystals, our DFT code's and VASP's mean charges of an element differed by 0.01 e in the median, and by about 0.3 e at most, in perchlorates, where our DFT code's match a calculation with all the electrons."}, "notes": ["A Bader charge is not an oxidation state: in a salt it's usually smaller, and in an alloy it also counts how the atoms share the space.", "Our own script averages the atoms' charges, and gives any maximum of the density on a bond between two like atoms of a non-metal or metalloid to those atoms.", "Electrons between the atoms, as in an electride, count as an atom's unless the density has a maximum there.", "The values leave out spin–orbit coupling."], "values": {"mean_charges_e": {"Ca": 1.45, "Ag": -0.34, "Au": -0.92}, "mean_basin_volumes_Å3": {"Ca": 14.1, "Ag": 23.4, "Au": 28.8}}, "structure": {"cell": {"a": 10.848, "b": 4.677, "c": 8.906, "beta": 115.15}, "sites": [["Ca", "2a", 0, 0, 0], ["Ca", "4i", 0.3509, 0, 0.3148], ["Ag", "4i", 0.3508, 0, 0.6847], ["Au", "4i", 0.0737, 0, 0.4063], ["Au", "4i", 0.2793, 0, 0.941]], "relaxed_in": "r²SCAN", "starting_structure": "a calculated one from the Alexandria database"}, "ground_state": {"method": "r²SCAN", "program": "our DFT code", "energy_above_hull_meV_per_atom": 31, "magnetic_order": "none"}, "run_times": {"this_property": ["Our DFT code, r²SCAN single point with Bader charges (9 atoms, 432 k-points): 10 s on 16 vCPUs (Intel Xeon)."]}}